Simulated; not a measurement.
{"formula": "Cs2RbZrOF5", "space_group": "I4mm", "property": "relaxed structure and formation energy", "method": {"name": "r²SCAN", "program": "dft", "known_error": "On oxides and halides in our tests, it missed measured formation enthalpies by 0.07 eV per atom and volumes by 1% on average. Its competing phases and elements may have used any of our builds. Put on one zero, their energies agreed within 0.13 meV per atom in nine of ten, but about one magnetic run in fifty ended in another state."}, "notes": ["A learned potential took the relaxation's first steps, and DFT finished it. No distortion of lower symmetry was looked for, except any that an order of spins or orbitals brings, so the crystal may be unstable against one.", "The hull is built from a list of measured and predicted phases of these elements, in the same method. Most of those were relaxed by a learned potential and then loosely by DFT, which in a few left the potential's cell as it was.", "In our tests the cohesive energies of 22 transition metals missed by 0.4 eV per atom on average, and a compound carries its elements' errors in proportion.", "A label such as F1 counts that element's sites, in the structure's order.", "Our list of phases has no other structure of this formula, so none was compared.", "The relaxed crystal is itself among the listed phases, one from the Materials Project.", "The gap of a halide in r²SCAN is typically 25 to 35% too narrow, by our tests."], "structure": {"cell": {"a": 6.69, "c": 9.554}, "sites": [["Cs", "4b", 0, 0.5, 0], ["Rb", "2a", 0, 0, 0.242], ["Zr", "2a", 0, 0, 0.7582], ["O", "2a", 0, 0, 0.9532], ["F", "2a", 0, 0, 0.5267], ["F", "8c", 0.2171, 0.2171, 0.7325]], "relaxed_in": "r²SCAN", "before_relaxation": {"source": "a calculated one from the Materials Project", "space_group": "I4mm", "cell": {"a": 6.812, "c": 9.7}, "sites": [["Cs", "4b", 0, 0.5, 0], ["Rb", "2a", 0, 0, 0.2462], ["Zr", "2a", 0, 0, 0.7662], ["O", "2a", 0, 0, 0.961], ["F", "2a", 0, 0, 0.5338], ["F", "8c", 0.2169, 0.2169, 0.7437]]}}, "values": {"formation_energy_eV_per_atom": -3.361, "energy_above_hull_meV_per_atom": 8, "cohesive_energy_eV_per_atom": 4.86, "band_gap_eV": 5.45, "gap_is_direct": false, "least_direct_gap_eV": 5.48, "density_g_per_cm3": 4.3, "volume_Å3_per_atom": 21.38, "magnetic_order": "none", "dimensions_of_bonding": 3, "is_polar": true, "nearest_neighbours_Å": {"Zr–O": 1.86, "Zr–F": 2.07, "Rb–F": 2.68, "Cs–F": 3.26}, "neighbours": {"Cs": "10 F (4 at 3.26, 2 at 3.35 and 4 at 3.50 Å) and 2 O at 3.37 Å [CsF₁₀O₂ cuboctahedron]", "Rb": "5 F (4 at 2.68 and 1 at 2.72 Å) and 1 O at 2.76 Å [RbF₅O octahedron]", "Zr": "1 O at 1.86 Å and 5 F (4 at 2.07 and 1 at 2.21 Å) [ZrOF₅ octahedron, uneven bonds, angles 83 to 97°]", "O": "1 Zr at 1.86 Å, 1 Rb at 2.76 Å and 4 Cs at 3.37 Å", "F1": "1 Zr at 2.21 Å, 1 Rb at 2.72 Å and 4 Cs at 3.35 Å", "F2": "1 Zr at 2.07 Å, 1 Rb at 2.68 Å and 4 Cs (2 at 3.26 and 2 at 3.50 Å)"}, "lowest_mixture_of_other_formulas": [{"formula": "Cs2ZrF6", "space_group": "P-3m1", "share_of_atoms": 0.45, "formation_energy_eV_per_atom": -3.694, "structure_is_from": "the Materials Project"}, {"formula": "CsF", "space_group": "Fm-3m", "share_of_atoms": 0.2, "formation_energy_eV_per_atom": -2.856, "structure_is_from": "the Materials Project"}, {"formula": "RbF", "space_group": "Fm-3m", "share_of_atoms": 0.2, "formation_energy_eV_per_atom": -2.87, "structure_is_from": "the Materials Project"}, {"formula": "ZrO2", "space_group": "P2_1/c", "share_of_atoms": 0.15, "formation_energy_eV_per_atom": -3.742, "structure_is_from": "the Materials Project"}], "energy_above_that_mixture_meV_per_atom": 8}, "notes_on_the_results": {"notes": ["The formation energy is relative to bcc Cs, bcc Rb, ω-Zr (lower in r²SCAN than its usual form), O₂ molecules and F₂ molecules.", "No moments survive from a start with parallel spins.", "The band gap is indirect, from the zone-boundary point k = (0.5, 0.5, 0) to Γ. The least direct gap lies at Γ. Here k is in the reciprocal axes of the conventional cell."]}, "run_times": {"relaxation_and_ground_state": ["The learned potential PET-MAD, first guess at the structure, which DFT may not use (10 atoms): 12 s on 4 vCPUs (Intel Xeon).", "r²SCAN single point, 2 runs (10 atoms): 8 s (75 k-points, spin-polarised) and 10 s (200 k-points) on 4 vCPUs (AMD EPYC).", "r²SCAN relaxation (10 atoms, 75 k-points, 5 steps): 10 s on 4 vCPUs (AMD EPYC).", "r²SCAN single point with band energies, 2 runs (10 atoms, 75 k-points): 8 s (bands at 17 k-points) and 9 s (bands at 35 k-points) on 4 vCPUs (AMD EPYC).", "Together these used 3.8 vCPU-minutes."]}}